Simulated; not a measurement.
{"material": "amorphous Ge₁O₁.₄₅N₀.₃₆ on GaN", "family": "amorphous insulators on GaN and silicon carbide", "design": {"channel": "GaN", "host": "Ge", "guest": null, "share": 0.5, "nitrogen": 0.2}, "what": "one periodic stack of amorphous Ge₁O₁.₄₅N₀.₃₆ and GaN(0001), with two interfaces", "formula": "Ga120Ge44H18N138O70", "method": "Quenched from the melt with the learned potential PET-MAD, and partly relaxed in r²SCAN with the channel's inner planes held. The barriers use this stack's line-up, HSE06 edges for the channel, and dielectric-dependent PBE0 edges for the vibrating glass. The channel is two mirrored halves, whose backs are capped with hydrogen and face each other across a gap.", "check_against_measurements": {"summary": "Barriers for holes were compared with 18 photoemission values from three groups, mostly of simple oxides on GaN. A change of insulator within one group's values was 0.63 eV off, against 1.03 eV for predicting no change, but among the metal oxides alone it was hardly better than predicting no change. Barriers for electrons failed the same check (1.6 eV off, no better than no change), and oxynitrides, the interface's own dipole and the other properties are unchecked.", "properties": {"barrier for holes": {"bar": "missed, with an error in a change of 0.63 eV, where 0.5 was allowed and predicting no change gives 1.03", "least_change_taken_as_resolved": "0.65 eV"}}, "failed": {"barrier for electrons": "an error in a change of 1.63 eV, against a bar of 0.50 and 1.60 for predicting no change"}}, "known_limit": "Against 12 measured cases on GaN and SiC, ten of this method's conduction edges were within about 0.8 eV, as often high as low. MgO's was about 3 eV too low, and that of an oxide of Al and Ti 1.5 eV too high. So a change in the barrier for electrons between insulators was no better than predicting none.", "caveats": ["By our own rule, a cell is partly crystallised if its cations' strongest Bragg peak is over half a perfect crystal's. Glassy ones have 0.15 to 0.4 of it, and some lie between.", "The hybrid's gaps of these glasses can miss those of real films by about 2 eV either way. Silica's is 9.9 eV against a measured 8.9 (Afanas'ev and Stesmans, 2000), and MgO's barriers on GaN are 2.3 eV for holes and 0.1 for electrons, against a measured 1.2 and 2.8 (Supardan and colleagues, 2019)."], "quench_ps": 13.8, "partly_crystallised": false, "strongest_bragg_peak_of_the_cations": 0.188, "barriers_ev": {"electrons": 1.07, "holes": 0.702}, "r2scan_gap_at_one_k_point_ev": 0.586, "largest_force_left_ev_angstrom": 0.103, "structure_from_learned_potential": {"lattice_angstrom": [[9.567, 5.524, 0.0], [-9.567, 5.524, 0.0], [0.0, 0.0, 50.734]], "sites_fractional": [["Ga", 0.999, 0.501, 0.5508], ["Ga", 0.1684, 0.8377, 0.5549], ["Ga", 0.0022, 1.0, 0.5527], ["Ga", 0.1688, 0.3331, 0.5515], ["Ga", 0.3288, 0.665, 0.5533], ["Ga", 0.3414, 0.1657, 0.5538], ["Ga", 0.5006, 0.5017, 0.5537], ["Ga", 0.6681, 0.8305, 0.5521], ["Ga", 0.5044, 0.994, 0.5512], ["Ga", 0.6648, 0.3288, 0.5521], ["Ga", 0.8304, 0.6623, 0.5518], ["Ga", 0.8335, 0.1661, 0.5521], ["N", 0.164, 0.6698, 0.5401], ["N", 0.3354, 0.9964, 0.5404], ["N", 0.1716, 0.1642, 0.5408], ["N", 0.3335, 0.5006, 0.5406], ["N", 0.4991, 0.8254, 0.5397], ["N", 0.5007, 0.3354, 0.5404], ["N", 0.6678, 0.6656, 0.5396], ["N", 0.8367, 0.0007, 0.5401], ["N", 0.6696, 0.1658, 0.5388], ["N", 0.8311, 0.4975, 0.5397], ["N", 0.9988, 0.832, 0.5415], ["N", 0.9992, 0.3336, 0.5403], ["Ga", 0.167, 0.668, 0.5018], ["Ga", 0.3332, 0.9993, 0.5021], ["Ga", 0.1679, 0.1662, 0.502], ["Ga", 0.3341, 0.5008, 0.502], ["Ga", 0.4997, 0.832, 0.5016], ["Ga", 0.4997, 0.3338, 0.502], ["Ga", 0.6664, 0.6663, 0.5015], ["Ga", 0.8338, 0.0, 0.5016], ["Ga", 0.6672, 0.1668, 0.5011], ["Ga", 0.8325, 0.4993, 0.5013], ["Ga", 0.0003, 0.8332, 0.5021], ["Ga", 0.9995, 0.3331, 0.5015], ["N", 0.0, 0.5, 0.4892], ["N", 0.1667, 0.8333, 0.4892], ["N", 0.0, 0.0, 0.4892], ["N", 0.1667, 0.3333, 0.4892], ["N", 0.3333, 0.6667, 0.4892], ["N", 0.3333, 0.1667, 0.4892], ["N", 0.5, 0.5, 0.4892], ["N", 0.6667, 0.8333, 0.4892], ["N", 0.5, 0.0, 0.4892], ["N", 0.6667, 0.3333, 0.4892], ["N", 0.8333, 0.6667, 0.4892], ["N", 0.8333, 0.1667, 0.4892], ["Ga", 0.0, 0.5, 0.4507], ["Ga", 0.1667, 0.8333, 0.4507], ["Ga", 0.0, 0.0, 0.4507], ["Ga", 0.1667, 0.3333, 0.4507], ["Ga", 0.3333, 0.6667, 0.4507], ["Ga", 0.3333, 0.1667, 0.4507], ["Ga", 0.5, 0.5, 0.4507], ["Ga", 0.6667, 0.8333, 0.4507], ["Ga", 0.5, 0.0, 0.4507], ["Ga", 0.6667, 0.3333, 0.4507], ["Ga", 0.8333, 0.6667, 0.4507], ["Ga", 0.8333, 0.1667, 0.4507], ["N", 0.1667, 0.6667, 0.438], ["N", 0.3333, 1.0, 0.438], ["N", 0.1667, 0.1667, 0.438], ["N", 0.3333, 0.5, 0.438], ["N", 0.5, 0.8333, 0.438], ["N", 0.5, 0.3333, 0.438], ["N", 0.6667, 0.6667, 0.438], ["N", 0.8333, 1.0, 0.438], ["N", 0.6667, 0.1667, 0.438], ["N", 0.8333, 0.5, 0.438], ["N", 0.0, 0.8333, 0.438], ["N", 1.0, 0.3333, 0.438], ["Ga", 0.1667, 0.6667, 0.3995], ["Ga", 0.3333, 1.0, 0.3995], ["Ga", 0.1667, 0.1667, 0.3995], ["Ga", 0.3333, 0.5, 0.3995], ["Ga", 0.5, 0.8333, 0.3995], ["Ga", 0.5, 0.3333, 0.3995], ["Ga", 0.6667, 0.6667, 0.3995], ["Ga", 0.8333, 1.0, 0.3995], ["Ga", 0.6667, 0.1667, 0.3995], ["Ga", 0.8333, 0.5, 0.3995], ["Ga", 0.0, 0.8333, 0.3995], ["Ga", 1.0, 0.3333, 0.3995], ["N", 0.0, 0.5, 0.3868], ["N", 0.1667, 0.8333, 0.3868], ["N", 0.0, 0.0, 0.3868], ["N", 0.1667, 0.3333, 0.3868], ["N", 0.3333, 0.6667, 0.3868], ["N", 0.3333, 0.1667, 0.3868], ["N", 0.5, 0.5, 0.3868], ["N", 0.6667, 0.8333, 0.3868], ["N", 0.5, 0.0, 0.3868], ["N", 0.6667, 0.3333, 0.3868], ["N", 0.8333, 0.6667, 0.3868], ["N", 0.8333, 0.1667, 0.3868], ["Ga", 0.0, 0.5, 0.3483], ["Ga", 0.1667, 0.8333, 0.3483], ["Ga", 0.0, 0.0, 0.3483], ["Ga", 0.1667, 0.3333, 0.3483], ["Ga", 0.3333, 0.6667, 0.3483], ["Ga", 0.3333, 0.1667, 0.3483], ["Ga", 0.5, 0.5, 0.3483], ["Ga", 0.6667, 0.8333, 0.3483], ["Ga", 0.5, 0.0, 0.3483], ["Ga", 0.6667, 0.3333, 0.3483], ["Ga", 0.8333, 0.6667, 0.3483], ["Ga", 0.8333, 0.1667, 0.3483], ["N", 0.1667, 0.6667, 0.3357], ["N", 0.3333, 1.0, 0.3357], ["N", 0.1667, 0.1667, 0.3357], ["N", 0.3333, 0.5, 0.3357], ["N", 0.5, 0.8333, 0.3357], ["N", 0.5, 0.3333, 0.3357], ["N", 0.6667, 0.6667, 0.3357], ["N", 0.8333, 1.0, 0.3357], ["N", 0.6667, 0.1667, 0.3357], ["N", 0.8333, 0.5, 0.3357], ["N", 0.0, 0.8333, 0.3357], ["N", 1.0, 0.3333, 0.3357], ["H", 0.3333, 1.0, 0.3155], ["H", 0.1667, 0.1667, 0.3155], ["H", 0.3333, 0.5, 0.3155], ["H", 0.5, 0.8333, 0.3155], ["H", 0.6667, 0.6667, 0.3155], ["H", 0.6667, 0.1667, 0.3155], ["H", 0.8333, 0.5, 0.3155], ["H", 0.0, 0.8333, 0.3155], ["H", 1.0, 0.3333, 0.3155], ["Ga", 0.9969, 0.5024, 0.0016], ["Ga", 0.1672, 0.8324, 0.0023], ["Ga", 0.003, 0.0055, 0.9989], ["Ga", 0.1704, 0.347, 0.9963], ["Ga", 0.3331, 0.6744, 0.9991], ["Ga", 0.3304, 0.1661, 0.0014], ["Ga", 0.5037, 0.5102, 0.0014], ["Ga", 0.6701, 0.8432, 0.9995], ["Ga", 0.5041, 0.0108, 0.9976], ["Ga", 0.6662, 0.34, 0.0011], ["Ga", 0.8379, 0.6771, 0.0023], ["Ga", 0.8364, 0.1691, 0.9996], ["N", 0.1647, 0.6646, 0.0141], ["N", 0.3364, 0.0004, 0.0131], ["N", 0.1675, 0.1768, 0.0112], ["N", 0.3371, 0.509, 0.0124], ["N", 0.5026, 0.8434, 0.0111], ["N", 0.4987, 0.3388, 0.0124], ["N", 0.6694, 0.6749, 0.0131], ["N", 0.8371, 0.0036, 0.0129], ["N", 0.67, 0.1744, 0.0121], ["N", 0.8307, 0.5065, 0.0132], ["N", 0.0029, 0.8411, 0.0141], ["N", 0.0021, 0.3355, 0.0122], ["Ga", 0.1667, 0.666, 0.0517], ["Ga", 0.3346, 0.9997, 0.0513], ["Ga", 0.166, 0.1685, 0.0502], ["Ga", 0.3327, 0.5007, 0.0507], ["Ga", 0.5002, 0.8348, 0.0502], ["Ga", 0.4998, 0.3341, 0.0513], ["Ga", 0.667, 0.6681, 0.0515], ["Ga", 0.8343, 0.0001, 0.051], ["Ga", 0.6672, 0.1668, 0.0508], ["Ga", 0.8332, 0.5007, 0.0517], ["Ga", 0.0007, 0.8351, 0.0518], ["Ga", 0.0009, 0.3329, 0.0506], ["N", 0.0, 0.5, 0.0638], ["N", 0.1667, 0.8333, 0.0638], ["N", 0.0, 0.0, 0.0638], ["N", 0.1667, 0.3333, 0.0638], ["N", 0.3333, 0.6667, 0.0638], ["N", 0.3333, 0.1667, 0.0638], ["N", 0.5, 0.5, 0.0638], ["N", 0.6667, 0.8333, 0.0638], ["N", 0.5, 0.0, 0.0638], ["N", 0.6667, 0.3333, 0.0638], ["N", 0.8333, 0.6667, 0.0638], ["N", 0.8333, 0.1667, 0.0638], ["Ga", 0.0, 0.5, 0.1024], ["Ga", 0.1667, 0.8333, 0.1024], ["Ga", 0.0, 0.0, 0.1024], ["Ga", 0.1667, 0.3333, 0.1024], ["Ga", 0.3333, 0.6667, 0.1024], ["Ga", 0.3333, 0.1667, 0.1024], ["Ga", 0.5, 0.5, 0.1024], ["Ga", 0.6667, 0.8333, 0.1024], ["Ga", 0.5, 0.0, 0.1024], ["Ga", 0.6667, 0.3333, 0.1024], ["Ga", 0.8333, 0.6667, 0.1024], ["Ga", 0.8333, 0.1667, 0.1024], ["N", 0.1667, 0.6667, 0.115], ["N", 0.3333, 1.0, 0.115], ["N", 0.1667, 0.1667, 0.115], ["N", 0.3333, 0.5, 0.115], ["N", 0.5, 0.8333, 0.115], ["N", 0.5, 0.3333, 0.115], ["N", 0.6667, 0.6667, 0.115], ["N", 0.8333, 1.0, 0.115], ["N", 0.6667, 0.1667, 0.115], ["N", 0.8333, 0.5, 0.115], ["N", 0.0, 0.8333, 0.115], ["N", 1.0, 0.3333, 0.115], ["Ga", 0.1667, 0.6667, 0.1536], ["Ga", 0.3333, 1.0, 0.1536], ["Ga", 0.1667, 0.1667, 0.1536], ["Ga", 0.3333, 0.5, 0.1536], ["Ga", 0.5, 0.8333, 0.1536], ["Ga", 0.5, 0.3333, 0.1536], ["Ga", 0.6667, 0.6667, 0.1536], ["Ga", 0.8333, 1.0, 0.1536], ["Ga", 0.6667, 0.1667, 0.1536], ["Ga", 0.8333, 0.5, 0.1536], ["Ga", 0.0, 0.8333, 0.1536], ["Ga", 1.0, 0.3333, 0.1536], ["N", 0.0, 0.5, 0.1662], ["N", 0.1667, 0.8333, 0.1662], ["N", 0.0, 0.0, 0.1662], ["N", 0.1667, 0.3333, 0.1662], ["N", 0.3333, 0.6667, 0.1662], ["N", 0.3333, 0.1667, 0.1662], ["N", 0.5, 0.5, 0.1662], ["N", 0.6667, 0.8333, 0.1662], ["N", 0.5, 0.0, 0.1662], ["N", 0.6667, 0.3333, 0.1662], ["N", 0.8333, 0.6667, 0.1662], ["N", 0.8333, 0.1667, 0.1662], ["Ga", 0.0, 0.5, 0.2048], ["Ga", 0.1667, 0.8333, 0.2048], ["Ga", 0.0, 0.0, 0.2048], ["Ga", 0.1667, 0.3333, 0.2048], ["Ga", 0.3333, 0.6667, 0.2048], ["Ga", 0.3333, 0.1667, 0.2048], ["Ga", 0.5, 0.5, 0.2048], ["Ga", 0.6667, 0.8333, 0.2048], ["Ga", 0.5, 0.0, 0.2048], ["Ga", 0.6667, 0.3333, 0.2048], ["Ga", 0.8333, 0.6667, 0.2048], ["Ga", 0.8333, 0.1667, 0.2048], ["N", 0.1667, 0.6667, 0.2174], ["N", 0.3333, 1.0, 0.2174], ["N", 0.1667, 0.1667, 0.2174], ["N", 0.3333, 0.5, 0.2174], ["N", 0.5, 0.8333, 0.2174], ["N", 0.5, 0.3333, 0.2174], ["N", 0.6667, 0.6667, 0.2174], ["N", 0.8333, 1.0, 0.2174], ["N", 0.6667, 0.1667, 0.2174], ["N", 0.8333, 0.5, 0.2174], ["N", 0.0, 0.8333, 0.2174], ["N", 1.0, 0.3333, 0.2174], ["H", 0.3333, 1.0, 0.2375], ["H", 0.1667, 0.1667, 0.2375], ["H", 0.3333, 0.5, 0.2375], ["H", 0.5, 0.8333, 0.2375], ["H", 0.6667, 0.6667, 0.2375], ["H", 0.6667, 0.1667, 0.2375], ["H", 0.8333, 0.5, 0.2375], ["H", 0.0, 0.8333, 0.2375], ["H", 1.0, 0.3333, 0.2375], ["N", 0.2016, 0.4035, 0.96], ["O", 0.5771, 0.4034, 0.7366], ["Ge", 0.3739, 0.1581, 0.6474], ["O", 0.7813, 0.2693, 0.9263], ["Ge", 0.0228, 0.8429, 0.9522], ["Ge", 0.8211, 0.4154, 0.9448], ["O", 0.3471, 0.5615, 0.9212], ["O", 0.8957, 0.1204, 0.8134], ["N", 0.46, 0.0675, 0.6345], ["O", 0.7057, 0.4984, 0.6834], ["Ge", 0.6703, 0.3807, 0.6579], ["Ge", 0.571, 0.0941, 0.8916], ["N", 0.5392, 0.9626, 0.6878], ["Ge", 0.3614, 0.4431, 0.9425], ["Ge", 0.5238, 0.1471, 0.6014], ["O", 0.3458, 0.7926, 0.8285], ["Ge", 0.2919, 0.8515, 0.8562], ["Ge", 0.4747, 0.3139, 0.8981], ["O", 0.8255, 0.6601, 0.7295], ["Ge", 0.479, 0.2078, 0.9466], ["N", 0.7865, 0.8885, 0.7786], ["Ge", 0.6593, 0.6703, 0.6035], ["Ge", 0.5432, 0.8074, 0.7003], ["N", 0.4166, 0.3314, 0.9295], ["Ge", 0.6826, 0.7004, 0.95], ["Ge", 0.8124, 0.9283, 0.816], ["O", 0.6692, 0.6748, 0.6377], ["N", 0.6907, 0.8353, 0.5894], ["O", 0.841, 0.548, 0.9241], ["Ge", 0.5018, 0.8574, 0.8117], ["Ge", 0.2985, 0.2328, 0.7022], ["O", 0.6455, 0.8819, 0.8298], ["O", 0.1323, 0.1757, 0.6886], ["O", 0.1474, 0.3216, 0.587], ["O", 0.68, 0.005, 0.6368], ["O", 0.6508, 0.4326, 0.8313], ["O", 0.8328, 0.1524, 0.7604], ["Ge", 0.1229, 0.3406, 0.7567], ["Ge", 0.7731, 0.6046, 0.8983], ["O", 0.384, 0.4142, 0.703], ["O", 0.0492, 0.2216, 0.6359], ["O", 0.6244, 0.4652, 0.8849], ["Ge", 0.8817, 0.2379, 0.7921], ["N", 0.1871, 0.0643, 0.6388], ["Ge", 0.1536, 0.6725, 0.6031], ["O", 0.6693, 0.2363, 0.8694], ["O", 0.0833, 0.3783, 0.7252], ["O", 0.6779, 0.2342, 0.6693], ["O", 0.9388, 0.7974, 0.6323], ["O", 0.3767, 0.1505, 0.5888], ["N", 0.6737, 0.7693, 0.6871], ["O", 0.1197, 0.7848, 0.9682], ["O", 0.4532, 0.9741, 0.8692], ["O", 0.8924, 0.9794, 0.6583], ["O", 0.0294, 0.0204, 0.5917], ["Ge", 0.0701, 0.6971, 0.902], ["Ge", 0.0233, 0.178, 0.6031], ["Ge", 0.6127, 0.8082, 0.7625], ["O", 0.0814, 0.1637, 0.7597], ["Ge", 0.8111, 0.4756, 0.603], ["O", 0.5269, 0.5482, 0.9636], ["Ge", 0.4105, 0.5349, 0.7281], ["O", 0.9838, 0.5267, 0.5884], ["Ge", 0.0676, 0.1056, 0.6577], ["N", 0.5498, 0.0103, 0.587], ["O", 0.5812, 0.1628, 0.7314], ["N", 0.9275, 0.6699, 0.8776], ["O", 0.9456, 0.6151, 0.8227], ["O", 0.3814, 0.1691, 0.6817], ["O", 0.4724, 0.2074, 0.7781], ["Ge", 0.2177, 0.5675, 0.9425], ["O", 0.4837, 0.1424, 0.8271], ["O", 0.016, 0.9871, 0.9629], ["Ge", 0.4814, 0.2264, 0.7447], ["O", 0.7935, 0.6246, 0.5894], ["O", 0.5149, 0.3369, 0.6403], ["N", 0.4956, 0.1719, 0.9124], ["O", 0.1405, 0.6138, 0.6353], ["O", 0.5436, 0.0711, 0.9605], ["Ge", 0.5767, 0.1686, 0.7985], ["O", 0.6421, 0.0128, 0.9116], ["Ge", 0.7922, 0.4815, 0.8098], ["N", 0.7642, 0.3068, 0.7989], ["Ge", 0.9714, 0.7619, 0.8441], ["O", 0.7546, 0.5611, 0.7828], ["N", 0.6103, 0.901, 0.7326], ["O", 0.0212, 0.6384, 0.6812], ["Ge", 0.0857, 0.9194, 0.6151], ["N", 0.6781, 0.3158, 0.5892], ["O", 0.5599, 0.0077, 0.7907], ["Ge", 0.5858, 0.0596, 0.6575], ["O", 0.4757, 0.7417, 0.7853], ["O", 0.2881, 0.6624, 0.5884], ["O", 0.0912, 0.5775, 0.9227], ["O", 0.9067, 0.9568, 0.7275], ["O", 0.3859, 0.6551, 0.7091], ["O", 0.0609, 0.8349, 0.9192], ["Ge", 0.5623, 0.2792, 0.8499], ["N", 0.5888, 0.6499, 0.744], ["Ge", 0.9971, 0.522, 0.656], ["Ge", 0.7976, 0.7976, 0.7127], ["O", 0.9906, 0.3814, 0.6731], ["O", 0.1575, 0.8753, 0.844], ["O", 0.336, 0.133, 0.9666], ["O", 0.8187, 0.1665, 0.7071], ["O", 0.3127, 0.1628, 0.7322], ["O", 0.9532, 0.4604, 0.9668], ["O", 0.4106, 0.2568, 0.8662], ["O", 0.5124, 0.5326, 0.5893], ["O", 0.652, 0.3504, 0.9629], ["Ge", 0.9025, 0.0363, 0.7575], ["N", 0.8323, 0.4707, 0.6377], ["O", 0.8512, 0.1358, 0.5905], ["O", 0.315, 0.7042, 0.9643], ["O", 0.7097, 0.7019, 0.9162], ["N", 0.8851, 0.8501, 0.8346], ["O", 0.3049, 0.4486, 0.7553], ["Ge", 0.6993, 0.1019, 0.9422], ["O", 0.9011, 0.7721, 0.687], ["O", 0.6675, 0.8352, 0.9628], ["N", 0.1492, 0.8297, 0.5934], ["O", 0.8354, 0.7028, 0.9643], ["O", 0.2174, 0.7375, 0.8828], ["O", 0.8696, 0.4488, 0.7187], ["Ge", 0.6764, 0.9793, 0.6029], ["Ge", 0.8115, 0.7951, 0.6581], ["Ge", 0.8688, 0.5861, 0.7002], ["O", 0.0492, 0.38, 0.7837], ["Ge", 0.6451, 0.0655, 0.7177], ["O", 0.8225, 0.1205, 0.9647], ["Ge", 0.6814, 0.5576, 0.7533], ["Ge", 0.9374, 0.3456, 0.7067]]}, "structure_after_r2scan": {"lattice_angstrom": [[9.567, 5.524, 0.0], [-9.567, 5.524, 0.0], [0.0, 0.0, 50.734]], "sites_fractional": [["Ga", 0.9988, 0.4986, 0.551], ["Ga", 0.1684, 0.8349, 0.5552], ["Ga", 0.0022, 0.9976, 0.553], ["Ga", 0.1687, 0.3309, 0.552], ["Ga", 0.3291, 0.663, 0.5535], ["Ga", 0.3415, 0.1632, 0.5543], ["Ga", 0.4999, 0.4987, 0.5539], ["Ga", 0.6681, 0.8278, 0.5523], ["Ga", 0.5043, 0.9916, 0.5515], ["Ga", 0.6647, 0.3264, 0.5523], ["Ga", 0.8305, 0.6597, 0.5521], ["Ga", 0.8331, 0.1634, 0.5525], ["N", 0.164, 0.6674, 0.5403], ["N", 0.3354, 0.9942, 0.5406], ["N", 0.1716, 0.1622, 0.5411], ["N", 0.3332, 0.4985, 0.5407], ["N", 0.4993, 0.8234, 0.5398], ["N", 0.5005, 0.3329, 0.5406], ["N", 0.6678, 0.663, 0.5397], ["N", 0.8366, 0.9985, 0.5403], ["N", 0.6696, 0.1636, 0.539], ["N", 0.8311, 0.4955, 0.5398], ["N", 0.9989, 0.8299, 0.5417], ["N", 0.999, 0.3312, 0.5405], ["Ga", 0.167, 0.6679, 0.5019], ["Ga", 0.3333, 0.9992, 0.5022], ["Ga", 0.1681, 0.166, 0.5022], ["Ga", 0.334, 0.5005, 0.5021], ["Ga", 0.4997, 0.8318, 0.5017], ["Ga", 0.4997, 0.3334, 0.5022], ["Ga", 0.6664, 0.6661, 0.5016], ["Ga", 0.8338, 0.9998, 0.5018], ["Ga", 0.6673, 0.1666, 0.5012], ["Ga", 0.8325, 0.4992, 0.5014], ["Ga", 0.0003, 0.833, 0.5023], ["Ga", 0.9995, 0.3328, 0.5017], ["N", 0.0, 0.5, 0.4892], ["N", 0.1667, 0.8333, 0.4892], ["N", 0.0, 0.0, 0.4892], ["N", 0.1667, 0.3333, 0.4892], ["N", 0.3333, 0.6667, 0.4892], ["N", 0.3333, 0.1667, 0.4892], ["N", 0.5, 0.5, 0.4892], ["N", 0.6667, 0.8333, 0.4892], ["N", 0.5, 0.0, 0.4892], ["N", 0.6667, 0.3333, 0.4892], ["N", 0.8333, 0.6667, 0.4892], ["N", 0.8333, 0.1667, 0.4892], ["Ga", 0.0, 0.5, 0.4507], ["Ga", 0.1667, 0.8333, 0.4507], ["Ga", 0.0, 0.0, 0.4507], ["Ga", 0.1667, 0.3333, 0.4507], ["Ga", 0.3333, 0.6667, 0.4507], ["Ga", 0.3333, 0.1667, 0.4507], ["Ga", 0.5, 0.5, 0.4507], ["Ga", 0.6667, 0.8333, 0.4507], ["Ga", 0.5, 0.0, 0.4507], ["Ga", 0.6667, 0.3333, 0.4507], ["Ga", 0.8333, 0.6667, 0.4507], ["Ga", 0.8333, 0.1667, 0.4507], ["N", 0.1667, 0.6667, 0.438], ["N", 0.3333, 1.0, 0.438], ["N", 0.1667, 0.1667, 0.438], ["N", 0.3333, 0.5, 0.438], ["N", 0.5, 0.8333, 0.438], ["N", 0.5, 0.3333, 0.438], ["N", 0.6667, 0.6667, 0.438], ["N", 0.8333, 1.0, 0.438], ["N", 0.6667, 0.1667, 0.438], ["N", 0.8333, 0.5, 0.438], ["N", 0.0, 0.8333, 0.438], ["N", 1.0, 0.3333, 0.438], ["Ga", 0.1667, 0.6667, 0.3995], ["Ga", 0.3333, 1.0, 0.3995], ["Ga", 0.1667, 0.1667, 0.3995], ["Ga", 0.3333, 0.5, 0.3995], ["Ga", 0.5, 0.8333, 0.3995], ["Ga", 0.5, 0.3333, 0.3995], ["Ga", 0.6667, 0.6667, 0.3995], ["Ga", 0.8333, 1.0, 0.3995], ["Ga", 0.6667, 0.1667, 0.3995], ["Ga", 0.8333, 0.5, 0.3995], ["Ga", 0.0, 0.8333, 0.3995], ["Ga", 1.0, 0.3333, 0.3995], ["N", 0.0, 0.5, 0.3868], ["N", 0.1667, 0.8333, 0.3868], ["N", 0.0, 0.0, 0.3868], ["N", 0.1667, 0.3333, 0.3868], ["N", 0.3333, 0.6667, 0.3868], ["N", 0.3333, 0.1667, 0.3868], ["N", 0.5, 0.5, 0.3868], ["N", 0.6667, 0.8333, 0.3868], ["N", 0.5, 0.0, 0.3868], ["N", 0.6667, 0.3333, 0.3868], ["N", 0.8333, 0.6667, 0.3868], ["N", 0.8333, 0.1667, 0.3868], ["Ga", 0.0, 0.5, 0.3483], ["Ga", 0.1667, 0.8333, 0.3483], ["Ga", 0.0, 0.0, 0.3483], ["Ga", 0.1667, 0.3333, 0.3483], ["Ga", 0.3333, 0.6667, 0.3483], ["Ga", 0.3333, 0.1667, 0.3483], ["Ga", 0.5, 0.5, 0.3483], ["Ga", 0.6667, 0.8333, 0.3483], ["Ga", 0.5, 0.0, 0.3483], ["Ga", 0.6667, 0.3333, 0.3483], ["Ga", 0.8333, 0.6667, 0.3483], ["Ga", 0.8333, 0.1667, 0.3483], ["N", 0.1667, 0.6667, 0.3357], ["N", 0.3333, 1.0, 0.3357], ["N", 0.1667, 0.1667, 0.3357], ["N", 0.3333, 0.5, 0.3357], ["N", 0.5, 0.8333, 0.3357], ["N", 0.5, 0.3333, 0.3357], ["N", 0.6667, 0.6667, 0.3357], ["N", 0.8333, 1.0, 0.3357], ["N", 0.6667, 0.1667, 0.3357], ["N", 0.8333, 0.5, 0.3357], ["N", 0.0, 0.8333, 0.3357], ["N", 1.0, 0.3333, 0.3357], ["H", 0.3333, 1.0, 0.3155], ["H", 0.1667, 0.1667, 0.3155], ["H", 0.3333, 0.5, 0.3155], ["H", 0.5, 0.8333, 0.3155], ["H", 0.6667, 0.6667, 0.3155], ["H", 0.6667, 0.1667, 0.3155], ["H", 0.8333, 0.5, 0.3155], ["H", 0.0, 0.8333, 0.3155], ["H", 1.0, 0.3333, 0.3155], ["Ga", 0.9943, 0.4998, 0.0013], ["Ga", 0.1647, 0.8299, 0.0022], ["Ga", 0.0013, 0.0025, 0.9987], ["Ga", 0.1678, 0.3437, 0.9967], ["Ga", 0.3307, 0.6716, 0.999], ["Ga", 0.329, 0.1643, 0.0018], ["Ga", 0.5008, 0.5073, 0.0014], ["Ga", 0.6682, 0.8404, 0.9992], ["Ga", 0.5021, 0.0085, 0.9977], ["Ga", 0.6643, 0.3377, 0.0008], ["Ga", 0.8356, 0.6748, 0.0022], ["Ga", 0.8338, 0.1668, 0.9995], ["N", 0.1626, 0.6622, 0.014], ["N", 0.3343, 0.998, 0.0131], ["N", 0.1652, 0.1737, 0.0113], ["N", 0.3349, 0.5067, 0.0125], ["N", 0.5007, 0.8409, 0.0111], ["N", 0.4976, 0.337, 0.0125], ["N", 0.6671, 0.6724, 0.013], ["N", 0.8356, 0.0012, 0.0127], ["N", 0.6681, 0.1725, 0.0122], ["N", 0.8287, 0.5045, 0.0131], ["N", 0.0008, 0.8387, 0.0141], ["N", 0.9999, 0.3331, 0.0123], ["Ga", 0.1664, 0.6657, 0.0516], ["Ga", 0.3342, 0.9992, 0.0512], ["Ga", 0.1653, 0.168, 0.0502], ["Ga", 0.3325, 0.5006, 0.0507], ["Ga", 0.4999, 0.8346, 0.0501], ["Ga", 0.4998, 0.3341, 0.0513], ["Ga", 0.6667, 0.6679, 0.0514], ["Ga", 0.834, 0.9999, 0.0508], ["Ga", 0.667, 0.1668, 0.0508], ["Ga", 0.833, 0.5006, 0.0515], ["Ga", 0.0003, 0.8348, 0.0517], ["Ga", 0.0005, 0.3326, 0.0506], ["N", 0.0, 0.5, 0.0638], ["N", 0.1667, 0.8333, 0.0638], ["N", 0.0, 0.0, 0.0638], ["N", 0.1667, 0.3333, 0.0638], ["N", 0.3333, 0.6667, 0.0638], ["N", 0.3333, 0.1667, 0.0638], ["N", 0.5, 0.5, 0.0638], ["N", 0.6667, 0.8333, 0.0638], ["N", 0.5, 0.0, 0.0638], ["N", 0.6667, 0.3333, 0.0638], ["N", 0.8333, 0.6667, 0.0638], ["N", 0.8333, 0.1667, 0.0638], ["Ga", 0.0, 0.5, 0.1024], ["Ga", 0.1667, 0.8333, 0.1024], ["Ga", 0.0, 0.0, 0.1024], ["Ga", 0.1667, 0.3333, 0.1024], ["Ga", 0.3333, 0.6667, 0.1024], ["Ga", 0.3333, 0.1667, 0.1024], ["Ga", 0.5, 0.5, 0.1024], ["Ga", 0.6667, 0.8333, 0.1024], ["Ga", 0.5, 0.0, 0.1024], ["Ga", 0.6667, 0.3333, 0.1024], ["Ga", 0.8333, 0.6667, 0.1024], ["Ga", 0.8333, 0.1667, 0.1024], ["N", 0.1667, 0.6667, 0.115], ["N", 0.3333, 1.0, 0.115], ["N", 0.1667, 0.1667, 0.115], ["N", 0.3333, 0.5, 0.115], ["N", 0.5, 0.8333, 0.115], ["N", 0.5, 0.3333, 0.115], ["N", 0.6667, 0.6667, 0.115], ["N", 0.8333, 1.0, 0.115], ["N", 0.6667, 0.1667, 0.115], ["N", 0.8333, 0.5, 0.115], ["N", 0.0, 0.8333, 0.115], ["N", 1.0, 0.3333, 0.115], ["Ga", 0.1667, 0.6667, 0.1536], ["Ga", 0.3333, 1.0, 0.1536], ["Ga", 0.1667, 0.1667, 0.1536], ["Ga", 0.3333, 0.5, 0.1536], ["Ga", 0.5, 0.8333, 0.1536], ["Ga", 0.5, 0.3333, 0.1536], ["Ga", 0.6667, 0.6667, 0.1536], ["Ga", 0.8333, 1.0, 0.1536], ["Ga", 0.6667, 0.1667, 0.1536], ["Ga", 0.8333, 0.5, 0.1536], ["Ga", 0.0, 0.8333, 0.1536], ["Ga", 1.0, 0.3333, 0.1536], ["N", 0.0, 0.5, 0.1662], ["N", 0.1667, 0.8333, 0.1662], ["N", 0.0, 0.0, 0.1662], ["N", 0.1667, 0.3333, 0.1662], ["N", 0.3333, 0.6667, 0.1662], ["N", 0.3333, 0.1667, 0.1662], ["N", 0.5, 0.5, 0.1662], ["N", 0.6667, 0.8333, 0.1662], ["N", 0.5, 0.0, 0.1662], ["N", 0.6667, 0.3333, 0.1662], ["N", 0.8333, 0.6667, 0.1662], ["N", 0.8333, 0.1667, 0.1662], ["Ga", 0.0, 0.5, 0.2048], ["Ga", 0.1667, 0.8333, 0.2048], ["Ga", 0.0, 0.0, 0.2048], ["Ga", 0.1667, 0.3333, 0.2048], ["Ga", 0.3333, 0.6667, 0.2048], ["Ga", 0.3333, 0.1667, 0.2048], ["Ga", 0.5, 0.5, 0.2048], ["Ga", 0.6667, 0.8333, 0.2048], ["Ga", 0.5, 0.0, 0.2048], ["Ga", 0.6667, 0.3333, 0.2048], ["Ga", 0.8333, 0.6667, 0.2048], ["Ga", 0.8333, 0.1667, 0.2048], ["N", 0.1667, 0.6667, 0.2174], ["N", 0.3333, 1.0, 0.2174], ["N", 0.1667, 0.1667, 0.2174], ["N", 0.3333, 0.5, 0.2174], ["N", 0.5, 0.8333, 0.2174], ["N", 0.5, 0.3333, 0.2174], ["N", 0.6667, 0.6667, 0.2174], ["N", 0.8333, 1.0, 0.2174], ["N", 0.6667, 0.1667, 0.2174], ["N", 0.8333, 0.5, 0.2174], ["N", 0.0, 0.8333, 0.2174], ["N", 1.0, 0.3333, 0.2174], ["H", 0.3333, 1.0, 0.2375], ["H", 0.1667, 0.1667, 0.2375], ["H", 0.3333, 0.5, 0.2375], ["H", 0.5, 0.8333, 0.2375], ["H", 0.6667, 0.6667, 0.2375], ["H", 0.6667, 0.1667, 0.2375], ["H", 0.8333, 0.5, 0.2375], ["H", 0.0, 0.8333, 0.2375], ["H", 1.0, 0.3333, 0.2375], ["N", 0.1972, 0.3963, 0.9602], ["O", 0.5871, 0.3804, 0.7343], ["Ge", 0.3734, 0.1508, 0.6477], ["O", 0.7736, 0.2592, 0.9261], ["Ge", 0.0174, 0.8351, 0.9516], ["Ge", 0.8145, 0.4062, 0.9443], ["O", 0.339, 0.5528, 0.9209], ["O", 0.8869, 0.0981, 0.8129], ["N", 0.4614, 0.0616, 0.6349], ["O", 0.7081, 0.491, 0.6831], ["Ge", 0.6699, 0.3706, 0.6581], ["Ge", 0.5535, 0.0749, 0.8919], ["N", 0.5405, 0.9489, 0.6883], ["Ge", 0.3541, 0.4336, 0.9418], ["Ge", 0.5249, 0.1428, 0.6019], ["O", 0.3363, 0.7727, 0.8285], ["Ge", 0.2756, 0.8278, 0.8556], ["Ge", 0.4645, 0.3005, 0.8972], ["O", 0.8205, 0.6467, 0.7292], ["Ge", 0.4724, 0.2032, 0.9462], ["N", 0.7799, 0.8669, 0.779], ["Ge", 0.6587, 0.6642, 0.6036], ["Ge", 0.5436, 0.7914, 0.7001], ["N", 0.4127, 0.3253, 0.9288], ["Ge", 0.6752, 0.6906, 0.9497], ["Ge", 0.8005, 0.9061, 0.8164], ["O", 0.6696, 0.6665, 0.6376], ["N", 0.6887, 0.8291, 0.5898], ["O", 0.8313, 0.5394, 0.9242], ["Ge", 0.4901, 0.8397, 0.8108], ["Ge", 0.2948, 0.2196, 0.7027], ["O", 0.634, 0.8682, 0.8292], ["O", 0.129, 0.164, 0.6889], ["O", 0.1478, 0.3173, 0.5875], ["O", 0.6814, 0.9998, 0.637], ["O", 0.6303, 0.4036, 0.8297], ["O", 0.8235, 0.1305, 0.7603], ["Ge", 0.1137, 0.3223, 0.7574], ["Ge", 0.7602, 0.591, 0.8978], ["O", 0.3811, 0.4002, 0.7038], ["O", 0.0459, 0.2128, 0.6363], ["O", 0.6138, 0.4514, 0.8843], ["Ge", 0.8702, 0.2161, 0.7922], ["N", 0.1874, 0.059, 0.6388], ["Ge", 0.1534, 0.6665, 0.6034], ["O", 0.6513, 0.2133, 0.869], ["O", 0.078, 0.3599, 0.7254], ["O", 0.6752, 0.2242, 0.6703], ["O", 0.9412, 0.7894, 0.6326], ["O", 0.3775, 0.1458, 0.5892], ["N", 0.6775, 0.7568, 0.6872], ["O", 0.1121, 0.7769, 0.9685], ["O", 0.4269, 0.9529, 0.8712], ["O", 0.8915, 0.9688, 0.6585], ["O", 0.0283, 0.0146, 0.592], ["Ge", 0.0571, 0.6808, 0.9016], ["Ge", 0.0234, 0.1725, 0.6033], ["Ge", 0.6073, 0.7851, 0.7627], ["O", 0.0751, 0.1471, 0.7614], ["Ge", 0.8117, 0.4711, 0.6033], ["O", 0.5203, 0.5386, 0.9636], ["Ge", 0.4012, 0.519, 0.7288], ["O", 0.9838, 0.5222, 0.5885], ["Ge", 0.0656, 0.0967, 0.6578], ["N", 0.5505, 0.0061, 0.5873], ["O", 0.5605, 0.1184, 0.7365], ["N", 0.9156, 0.6561, 0.8778], ["O", 0.928, 0.5897, 0.8234], ["O", 0.3798, 0.1587, 0.682], ["O", 0.4699, 0.2057, 0.7787], ["Ge", 0.2106, 0.5587, 0.9424], ["O", 0.4676, 0.1113, 0.8267], ["O", 0.0133, 0.9804, 0.9627], ["Ge", 0.4771, 0.2092, 0.7449], ["O", 0.7939, 0.62, 0.5896], ["O", 0.514, 0.3295, 0.6408], ["N", 0.4855, 0.1605, 0.9125], ["O", 0.1405, 0.6053, 0.6354], ["O", 0.5357, 0.0644, 0.9609], ["Ge", 0.5635, 0.1474, 0.7979], ["O", 0.6279, 0.9982, 0.9123], ["Ge", 0.7774, 0.4571, 0.8094], ["N", 0.7517, 0.2817, 0.7998], ["Ge", 0.9553, 0.7395, 0.8439], ["O", 0.7489, 0.5388, 0.7816], ["N", 0.6155, 0.8817, 0.7323], ["O", 0.0225, 0.6262, 0.6815], ["Ge", 0.0867, 0.9136, 0.6154], ["N", 0.6777, 0.3121, 0.5895], ["O", 0.5435, 0.9863, 0.7893], ["Ge", 0.5847, 0.0495, 0.6583], ["O", 0.4673, 0.7231, 0.7848], ["O", 0.2893, 0.6585, 0.5887], ["O", 0.0786, 0.5654, 0.9237], ["O", 0.9134, 0.9441, 0.7285], ["O", 0.3836, 0.6419, 0.7092], ["O", 0.0567, 0.8238, 0.9189], ["Ge", 0.543, 0.2514, 0.8488], ["N", 0.5753, 0.622, 0.7452], ["Ge", 0.997, 0.5102, 0.6561], ["Ge", 0.8048, 0.7905, 0.7124], ["O", 0.99, 0.369, 0.6732], ["O", 0.1418, 0.8528, 0.8434], ["O", 0.3315, 0.1335, 0.967], ["O", 0.8119, 0.1548, 0.7073], ["O", 0.3082, 0.1492, 0.7326], ["O", 0.9406, 0.4438, 0.9674], ["O", 0.397, 0.2388, 0.8656], ["O", 0.5119, 0.5254, 0.5896], ["O", 0.6463, 0.3438, 0.9627], ["Ge", 0.8972, 0.0174, 0.7586], ["N", 0.832, 0.4594, 0.6378], ["O", 0.8514, 0.1308, 0.5907], ["O", 0.3078, 0.695, 0.9643], ["O", 0.6983, 0.6887, 0.916], ["N", 0.8623, 0.8238, 0.8367], ["O", 0.2953, 0.4316, 0.756], ["Ge", 0.6894, 0.0928, 0.9422], ["O", 0.9067, 0.7642, 0.687], ["O", 0.6609, 0.8258, 0.9628], ["N", 0.1499, 0.8243, 0.5938], ["O", 0.8299, 0.697, 0.9643], ["O", 0.1981, 0.7087, 0.8816], ["O", 0.8697, 0.4377, 0.7187], ["Ge", 0.6763, 0.9742, 0.6032], ["Ge", 0.812, 0.7843, 0.6584], ["Ge", 0.8696, 0.5756, 0.7003], ["O", 0.0366, 0.3607, 0.7839], ["Ge", 0.6424, 0.047, 0.7192], ["O", 0.8112, 0.1098, 0.965], ["Ge", 0.6734, 0.5347, 0.7521], ["Ge", 0.9346, 0.3322, 0.7067]]}, "definitions": "The barrier for holes is the channel's valence edge less the insulator's, and that for electrons is the insulator's conduction edge less the channel's. By our own rule, the glass's valence edge passes over one filled level for every 20 anions, which in oxides usually puts it 0.2 to 0.7 eV under the highest, and with nitrogen can put it further. Its conduction edge passes over up to as many empty levels that are spread over fewer than ten atoms.", "run_times": ["r²SCAN and HSE06 on the channel's crystal (4 atoms): 11 s on 16 vCPUs (Intel Xeon).", "melt, quench and vibrations of the glass with PET-MAD, 6 runs (118 atoms): 2,355 to 3,164 s each on 4 vCPUs (AMD EPYC, Intel Xeon).", "r²SCAN relaxation of the glass in the DFT code, 6 runs (118 atoms): 177 to 550 s each on 16 vCPUs (AMD EPYC, Intel Xeon).", "levels of the glass in the DFT code, once with HSE06 and twice with dielectric-dependent PBE0, 6 runs (118 atoms): 454 to 1,623 s each on 16 vCPUs (AMD EPYC, Intel Xeon).", "melt and quench of the insulator on the channel with PET-MAD, 10 runs (300 atoms): 573 to 1,973 s each on 16 vCPUs (AMD EPYC, Intel Xeon).", "r²SCAN relaxation of the stack in the DFT code, 10 runs (390 atoms): 451 to 2,076 s each on 16 vCPUs (AMD EPYC, Intel Xeon)."]}